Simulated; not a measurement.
{"formula": "ZrPdZn4", "space_group": "P6/mmm", "property": "Bader charges", "method": {"name": "r²SCAN, with Bader's analysis of the density", "program": "our DFT code", "known_error": "In our tests on over 100 crystals, our DFT code's and VASP's mean charges of an element differed by 0.01 e in the median, and by about 0.3 e at most, in perchlorates, where our DFT code's match a calculation with all the electrons."}, "notes": ["A Bader charge is not an oxidation state: in a salt it's usually smaller, and in an alloy it also counts how the atoms share the space.", "Our own script averages the atoms' charges, and gives any maximum of the density on a bond between two like atoms of a non-metal or metalloid to those atoms.", "Electrons between the atoms, as in an electride, count as an atom's unless the density has a maximum there."], "structure": {"cell": {"a": 4.27, "c": 5.855}, "sites": [["Zr", "1a", 0, 0, 0], ["Pd", "1b", 0, 0, 0.5], ["Zn", "4h", "1/3", "2/3", 0.269]], "relaxed_in": "r²SCAN", "starting_structure": "a calculated one from the Alexandria database"}, "values": {"mean_charges_e": {"Zr": 1.51, "Pd": -0.78, "Zn": -0.18}, "mean_basin_volumes_Å3": {"Zr": 14.8, "Pd": 18.7, "Zn": 14.7}}, "ground_state": {"method": "r²SCAN", "program": "our DFT code", "energy_above_hull_meV_per_atom": 26, "magnetic_order": "none"}, "run_times": {"this_property": ["Our DFT code, r²SCAN single point with Bader charges (6 atoms, 1,296 k-points): 18 s on 4 vCPUs (AMD EPYC)."]}}